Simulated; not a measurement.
{"series": "Knocking the modifier's own atom off bare Si(100), with buckled dimers (p(2×2)), along the normal (6 in the cell, or 5.1 per nm²)", "what_changes": "the modifier, and with it the site", "about": "These values are gathered from the members' own records, and the series may have further members that aren't given here. A pair of members is compared in the methods that have both. The methods disagree on it if two put it in opposite orders, each by more than any stated margin, and it's otherwise too close to tell if one is within that margin. Signs are counted likewise. A percentage is null where the mean size is within the margin. Agreement between methods doesn't show that they're right.", "quantities": [{"quantity": "the least kick that takes it off, in eV", "methods_and_checks": ["Molecular dynamics in r²SCAN in VASP, on few k-points, with each threshold found to within 3%. Where surfaces are compared, each has one site, chosen for its few bonds to the host, and beside a foreign atom if any is. It needn't be the easiest site. A group's atoms all get the same velocity, and the threshold for a recoil of just one of them could be quite different. A sample was searched again in other functionals. Three thresholds in r²SCAN were checked against electron-beam damage. A threshold's largest part is the energy to free an atom, which was checked by 24 elements' cohesive energies, without zero-point or spin–orbit terms. In r²SCAN those are a mean of 0.36 eV (6%) off, and the differences between elements 0.51 eV (25%), of which 94% have the right sign. The three thresholds meet the marks that were set beforehand, but those differences miss theirs, of 20%, so a comparison between elemental solids is rough."], "members": [{"member": "added Br: Br from atom 74, with 1 bond to Si", "r²SCAN": 4.78}, {"member": "added Cl: Cl from atom 74, with 1 bond to Si", "r²SCAN": 5.1}, {"member": "added F: F from atom 72, with 1 bond to Si", "r²SCAN": 6.78}, {"member": "added H: H from atom 73, with 1 bond to Si", "r²SCAN": 3.61}]}, {"quantity": "the frozen removal energy, in eV", "methods_and_checks": ["In VASP, on few k-points. The energy to take the kicked atoms far away with every atom frozen, theirs and the slab's, as single points on the r²SCAN structure. The slab and the free atoms are each neutral, and each the lowest that a few starting spins led to. The other methods start from r²SCAN's electronic states, and only rVV10 has long-range dispersion. Nothing relaxes, so it's more than a desorption energy. It can't be measured."], "members": [{"member": "added Br: Br from atom 74, with 1 bond to Si", "r²SCAN": 3.56, "r²SCAN+rVV10": 3.7, "PBEsol": 3.76, "RPBE": 3.17, "HSE06": 3.5}, {"member": "added Cl: Cl from atom 74, with 1 bond to Si", "r²SCAN": 4.07, "r²SCAN+rVV10": 4.18, "PBEsol": 4.33, "RPBE": 3.8, "HSE06": 4.07}, {"member": "added F: F from atom 72, with 1 bond to Si", "r²SCAN": 5.72, "r²SCAN+rVV10": 5.76, "PBEsol": 6.08, "RPBE": 5.5, "HSE06": 5.62}, {"member": "added H: H from atom 73, with 1 bond to Si", "r²SCAN": 3.51, "r²SCAN+rVV10": 3.52, "PBEsol": 3.51, "RPBE": 3.35, "HSE06": 3.49}], "agreement": {"margin": 0.1, "all methods": {"on_each_member's_sign": {"agree": 4, "disagree": 0}, "on_each_pair's_order": {"agree": 5, "disagree": 1}}, "r²SCAN+rVV10 against r²SCAN": {"on_each_member's_sign": {"agree": 4, "disagree": 0}, "on_each_pair's_order": {"agree": 5, "disagree": 0, "too_close_to_tell": 1}, "mean_difference": 0.075, "mean_absolute_difference_as_percent_of_the_mean_size": 1.8, "mean_absolute_difference_in_changes_between_members_as_percent_of_their_mean_size": 6.4}, "PBEsol against r²SCAN": {"on_each_member's_sign": {"agree": 4, "disagree": 0}, "on_each_pair's_order": {"agree": 5, "disagree": 0, "too_close_to_tell": 1}, "mean_difference": 0.205, "mean_absolute_difference_as_percent_of_the_mean_size": 4.9, "mean_absolute_difference_in_changes_between_members_as_percent_of_their_mean_size": 16.0}, "RPBE against r²SCAN": {"on_each_member's_sign": {"agree": 4, "disagree": 0}, "on_each_pair's_order": {"agree": 5, "disagree": 0, "too_close_to_tell": 1}, "mean_difference": -0.26, "mean_absolute_difference_as_percent_of_the_mean_size": 6.2, "mean_absolute_difference_in_changes_between_members_as_percent_of_their_mean_size": 10.4}, "HSE06 against r²SCAN": {"on_each_member's_sign": {"agree": 4, "disagree": 0}, "on_each_pair's_order": {"agree": 5, "disagree": 0, "too_close_to_tell": 1}, "mean_difference": -0.045, "mean_absolute_difference_as_percent_of_the_mean_size": 1.1, "mean_absolute_difference_in_changes_between_members_as_percent_of_their_mean_size": 4.8}}}]}